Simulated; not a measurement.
{"formula": "C10H8FeN4O2", "space_group": "P-1", "property": "relaxed structure and formation energy", "method": {"name": "r²SCAN+rVV10", "program": "dft", "known_error": "On molecular and organic crystals with hydrogen in our tests, none with a Hubbard U, it put 14 formation energies 0.1 eV per atom below their measured enthalpies, and made volumes 5% too small, on average. Its competing phases and elements may have used any of our builds. Put on one zero, their energies agreed within 0.13 meV per atom in nine of ten, but about one magnetic run in fifty ended in another state."}, "notes": ["DFT took every step of the relaxation. No distortion of lower symmetry was looked for, except any that an order of spins or orbitals brings, so the crystal may be unstable against one.", "The hull is built from a list of measured and predicted phases of these elements, in the same method. Most of those were relaxed by a learned potential and then loosely by DFT, which in a few left the potential's cell as it was.", "In our tests the cohesive energies of 22 transition metals missed by 0.4 eV per atom on average, and a compound carries its elements' errors in proportion.", "The formation energy leaves out zero-point energy, which matters with so much hydrogen.", "The cohesive energy is relative to free atoms, and not to free molecules.", "An organic compound can lie far above the hull and still keep, since its bonds change only over high barriers.", "The groups are judged by their atoms' distances, and leave out bonds to metals.", "A label such as C1 counts that element's sites, in the structure's order.", "The formation energy is relative to ferromagnetic bcc Fe, graphite, O₂ molecules, N₂ molecules and H₂ molecules.", "Our list of phases has no other structure of this formula, so none was compared."], "caution": "Some of these results are doubtful; see the notes after them.", "values": {"formation_energy_eV_per_atom": -0.038, "energy_above_hull_meV_per_atom": 350, "cohesive_energy_eV_per_atom": 5.06, "band_gap_eV": 1.45, "gap_is_direct": false, "least_direct_gap_eV": 1.49, "density_g_per_cm3": 1.77, "volume_Å3_per_atom": 10.22, "magnetic_order": "none", "covalent_groups_of_non_metals_per_formula_unit": {"C10H8N2": 1, "NO": 2}, "dimensions_of_bonding": 0, "is_polar": false, "nearest_neighbours_Å": {"C–H": 1.08, "O–N": 1.19, "C–N": 1.34, "Fe–N": 1.61}, "neighbours": {"Fe": "4 N (2 at 1.61 to 1.62 and 2 at 1.98 to 1.99 Å, the nearest two 114° apart) [FeN₄, with angles of 80 to 118°]", "C1 and C3": "1 H at 1.08 Å, 1 N at 1.34 Å and 1 C at 1.38 Å (N–C–C 122°)", "C2, C6, C7, C8, C9 and C10": "1 H at 1.08 Å and 2 C at 1.38 to 1.39 Å (C–C–C 119°)", "C4 and C5": "1 N at 1.35 to 1.36 Å and 2 C at 1.39 to 1.46 Å", "O1 and O2": "1 N at 1.19 Å", "N1 and N3": "2 C at 1.34 to 1.36 Å (119° apart) and 1 Fe at 1.98 to 1.99 Å", "N2 and N4": "1 O at 1.19 Å and 1 Fe at 1.61 to 1.62 Å (O–N–Fe 166 to 173°)", "H1, H2, H3, H4, H5, H6, H7 and H8": "1 C at 1.08 Å"}, "lowest_mixture_of_other_formulas": [{"formula": "C", "share_of_atoms": 0.347}, {"formula": "NH3", "space_group": "P2_13", "share_of_atoms": 0.213, "formation_energy_eV_per_atom": -0.365, "structure_is_from": "the Materials Project"}, {"formula": "C3H6N6", "space_group": "P2_1/c", "share_of_atoms": 0.2, "formation_energy_eV_per_atom": -0.23}, {"formula": "NH4CH2O2N", "space_group": "Ibam", "share_of_atoms": 0.147, "formation_energy_eV_per_atom": -0.731, "structure_is_from": "the Materials Project"}, {"formula": "Fe3O4", "space_group": "Fd-3m", "share_of_atoms": 0.093, "formation_energy_eV_per_atom": -1.677, "structure_is_from": "the Materials Project"}], "energy_above_that_mixture_meV_per_atom": 350}, "structure": {"cell": {"a": 7.347, "b": 8.756, "c": 8.924, "alpha": 78.34, "beta": 72.61, "gamma": 69.87}, "sites": [["Fe", "2i", 0.0328, 0.1914, 0.2065], ["C", "2i", 0.0739, 0.3183, 0.8677], ["C", "2i", 0.1632, 0.3146, 0.7077], ["C", "2i", 0.1987, 0.8408, 0.3185], ["C", "2i", 0.2589, 0.0485, 0.9228], ["C", "2i", 0.2911, 0.9146, 0.0482], ["C", "2i", 0.3093, 0.1725, 0.6552], ["C", "2i", 0.3247, 0.6826, 0.3031], ["C", "2i", 0.3577, 0.0379, 0.764], ["C", "2i", 0.4204, 0.7574, 0.0243], ["C", "2i", 0.438, 0.6405, 0.1535], ["O", "2i", 0.2111, 0.36, 0.326], ["O", "2i", 0.3746, 0.6999, 0.6469], ["N", "2i", 0.1214, 0.1888, 0.9742], ["N", "2i", 0.1466, 0.2828, 0.2707], ["N", "2i", 0.182, 0.9555, 0.1942], ["N", "2i", 0.2066, 0.7581, 0.7184], ["H", "2i", -0.0379, 0.4273, 0.9141], ["H", "2i", 0.1085, 0.8788, 0.4332], ["H", "2i", 0.1188, 0.4215, 0.6261], ["H", "2i", 0.335, 0.5943, 0.4066], ["H", "2i", 0.3843, 0.1692, 0.531], ["H", "2i", 0.4703, 0.9255, 0.7271], ["H", "2i", 0.5056, 0.7281, 0.9064], ["H", "2i", 0.4609, 0.4823, 0.8606]], "relaxed_in": "r²SCAN+rVV10", "before_relaxation": {"source": "a measured one from the Crystallography Open Database", "space_group": "P-1", "cell": {"a": 7.556, "b": 8.991, "c": 9.222, "alpha": 75.98, "beta": 70.33, "gamma": 70.1}, "sites": [["Fe", "2i", 0.0345, 0.1928, 0.2059], ["C", "2i", 0.09, 0.3156, 0.8631], ["C", "2i", 0.1757, 0.3105, 0.7072], ["C", "2i", 0.1967, 0.8401, 0.3179], ["C", "2i", 0.2577, 0.0517, 0.9243], ["C", "2i", 0.2849, 0.9175, 0.0518], ["C", "2i", 0.3091, 0.1718, 0.6587], ["C", "2i", 0.3158, 0.6877, 0.3024], ["C", "2i", 0.3519, 0.04, 0.7679], ["C", "2i", 0.4051, 0.7648, 0.0298], ["C", "2i", 0.423, 0.6493, 0.1568], ["O", "2i", 0.2004, 0.3544, 0.3288], ["O", "2i", 0.3714, 0.6978, 0.6545], ["N", "2i", 0.1305, 0.1893, 0.9713], ["N", "2i", 0.149, 0.2794, 0.2698], ["N", "2i", 0.1815, 0.9558, 0.1948], ["N", "2i", 0.2055, 0.7554, 0.7212], ["H", "2i", 0.0003, 0.4102, 0.8952], ["H", "2i", 0.1237, 0.8647, 0.4171], ["H", "2i", 0.1438, 0.4, 0.6349], ["H", "2i", 0.3237, 0.6109, 0.3898], ["H", "2i", 0.3701, 0.1666, 0.5533], ["H", "2i", 0.4422, 0.9449, 0.7373], ["H", "2i", 0.4732, 0.7403, 0.9298], ["H", "2i", 0.4936, 0.453, 0.8558]]}}, "measured": ["Measured at an unlisted temperature: a = 7.556 Å, b = 8.991 Å, c = 9.222 Å, α = 75.98°, β = 70.33° and γ = 70.10° (Inorganic Chemistry, 2009; COD 4303406). The relaxed volume is 6.9% smaller. In the measured cell, the relaxed fractional coordinates put every atom but H within 0.12 Å of its measured place, and every H within 0.30 Å. A measured place of H is often rough, above all where it was found with X-rays, which hardly see H and put it too near the atom that it is bonded to."], "notes_on_the_results": {"notes": ["Its volume ends 7% smaller than in the measured structure from which it began. The calculation leaves out thermal and zero-point expansion.", "The strongest bonds, judged by their lengths, form separate FeC₁₀O₂N₄H₈ groups, and the shortest contact between those is H–H at 2.41 Å. Between atoms other than H it is O–O at 2.98 Å.", "No moments survive from a start with parallel spins.", "The band gap is indirect, from the zone-boundary point k = (0.5, 0, 0.5) to the zone-boundary point k = (0, 0.5, 0.5). The least direct gap lies at a point near k = (0.4, 0.43, 0.64). Here k is in the reciprocal axes of the conventional cell.", "In our tests on crystals of molecules, so narrow a gap in r²SCAN+rVV10 was typically 40 to 50% narrower than HSE06's."]}, "run_times": {"relaxation_and_ground_state": ["The learned potential PET-OMat, first guess at the structure, which DFT may not use (50 atoms): 30 s on 4 vCPUs (Intel Xeon).", "r²SCAN+rVV10 single point, 2 runs (50 atoms, 18 k-points, spin-polarised): 17 to 22 s each on 16 vCPUs (AMD EPYC).", "r²SCAN+rVV10 relaxation, 8 runs (50 atoms): from 11 s (80 k-points, 2 steps) to 1.8 min (18 k-points, spin-polarised, 22 steps) on 16 vCPUs, summing to 6.3 min.", "r²SCAN+rVV10 single point with band energies, 2 runs (50 atoms, 3×3×3 k-mesh): 32 s (bands at 107 k-points) and 37 s (bands at 53 k-points) on 16 vCPUs.", "Together these used 2.2 vCPU-hours."]}}